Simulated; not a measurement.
{"formula": "BaYAlS4", "space_group": "P2_1/m", "property": "phonon spectrum", "method": {"name": "harmonic phonons by finite displacements in r²SCAN+rVV10", "program": "Our DFT code for the forces and phonopy 4.13 for the interpolation, with our own scripts for the force constants and sums", "known_error": "In our tests of r²SCAN, 11 of 136 crystals with a measured structure had an imaginary mode, and in 7 crystals whose lowest mode was at 20i to 73i cm⁻¹, VASP's lay within 9 cm⁻¹ of it."}, "notes": ["The force constants are from frozen waves at 8 distinct wavevectors, on a superlattice that is at least 12 Å across.", "The LO–TO splitting is from Born charges and ε∞ found by perturbation theory in our DFT code with r²SCAN.", "The optical frequencies at Γ are without the shift of the longitudinal modes.", "The zone's boundary is listed only where a wave doubles the cell.", "The dispersion's lines are in the reciprocal axes of the conventional cell, and run from Γ up to the wave that doubles the primitive cell. A point with * is interpolated, which is least sure for the lowest branches, and can make a real mode imaginary. At ζ = 0 the longitudinal modes have their shift for that direction.", "A negative frequency is an imaginary one.", "Wavevectors q are in the reciprocal axes of the conventional cell.", "The remaining notes are on the crystal's structure and ground state.", "The gap in r²SCAN+rVV10 is typically 20 to 30% too narrow, by our tests."], "caution": "Some of these results are doubtful; see the notes after them.", "structure": {"cell": {"a": 6.477, "b": 6.628, "c": 8.39, "beta": 107.9}, "sites": [["Ba", "2e", 0.2446, 0.25, 0.4375], ["Y", "2e", 0.2776, 0.25, 0.9478], ["Al", "2e", 0.7309, 0.25, 0.824], ["S", "2e", 0.9249, 0.25, 0.6473], ["S", "2e", 0.9456, 0.25, 0.0841], ["S", "4f", 0.4935, 0.505, 0.7812]], "relaxed_in": "r²SCAN+rVV10", "starting_structure": "a calculated one from the Alexandria database"}, "values": {"has_imaginary_modes": true, "most_imaginary_frequency_cm-1": -76, "most_imaginary_at": "Γ", "highest_frequency_cm-1": 529, "optical_frequencies_at_gamma_cm-1": [-76, 51, 65, 73, 78, 81, 87, 109, 113, 122, 125, 127, 132, 162, 167, 168, 172, 176, 179, 183, 196, 200, 208, 208, 223, 234, 243, 259, 271, 290, 300, 381, 382, 430, 433, 485, 485, 499, 503], "highest_longitudinal_frequency_at_gamma_cm-1": 529, "frequencies_at_zone_boundary_cm-1": {"q = (1/2, 0, 1/2)": [-76, -36, 47, 48, 53, 64, 85, 93, 93, 104, 106, 110, 114, 119, 124, 140, 154, 168, 172, 177, 178, 180, 190, 190, 192, 204, 211, 218, 240, 251, 268, 281, 289, 309, 381, 381, 430, 434, 486, 498, 504, 512], "q = (1/2, 0, 0)": [-76, -41, 58, 63, 68, 72, 80, 81, 83, 104, 111, 116, 117, 120, 120, 139, 152, 166, 169, 175, 175, 180, 182, 190, 204, 204, 211, 220, 241, 254, 255, 282, 286, 314, 382, 383, 430, 435, 487, 490, 511, 513], "q = (0, 0, 1/2)": [-75, 44, 46, 54, 56, 63, 72, 78, 91, 103, 104, 108, 119, 126, 128, 130, 162, 165, 166, 172, 179, 182, 187, 203, 204, 208, 209, 221, 235, 247, 269, 272, 292, 300, 382, 383, 430, 432, 487, 490, 501, 524], "q = (0, 1/2, 0)": [27, 27, 56, 56, 67, 67, 71, 71, 98, 98, 111, 111, 116, 116, 136, 136, 165, 165, 172, 172, 189, 189, 199, 199, 215, 215, 229, 229, 251, 251, 258, 258, 279, 279, 373, 373, 455, 455, 482, 482, 496, 496], "q = (0, 1/2, 1/2)": [34, 34, 58, 58, 71, 71, 89, 89, 98, 98, 105, 105, 115, 115, 131, 131, 162, 162, 177, 177, 192, 192, 199, 199, 220, 220, 226, 226, 251, 251, 256, 256, 272, 272, 373, 373, 450, 450, 483, 483, 503, 503], "q = (1/2, 1/2, 1/2)": [51, 51, 61, 61, 73, 73, 84, 84, 94, 94, 102, 102, 124, 124, 131, 131, 162, 162, 174, 174, 178, 178, 201, 201, 216, 216, 231, 231, 240, 240, 265, 265, 282, 282, 372, 372, 450, 450, 490, 490, 494, 494], "q = (1/2, 1/2, 0)": [55, 55, 60, 60, 73, 73, 85, 85, 90, 90, 112, 112, 123, 123, 130, 130, 160, 160, 174, 174, 183, 183, 200, 200, 212, 212, 233, 233, 238, 238, 265, 265, 280, 280, 373, 373, 450, 450, 487, 487, 498, 498]}, "dispersion_cm-1": {"(ζ, 0, 0)": {"ζ = 0": [-76, 0, 0, 0, 51, 65, 73, 81, 82, 87, 109, 113, 122, 125, 127, 133, 162, 168, 172, 176, 176, 179, 184, 200, 208, 208, 222, 223, 234, 250, 271, 275, 290, 315, 381, 385, 430, 433, 485, 489, 499, 527], "ζ = 5/24*": [-76, -24, 37, 49, 53, 65, 74, 81, 87, 88, 110, 111, 118, 121, 133, 134, 156, 167, 172, 173, 176, 182, 182, 202, 206, 207, 210, 222, 242, 251, 261, 280, 287, 315, 381, 384, 429, 433, 486, 489, 502, 523], "ζ = 1/4*": [-76, -28, 44, 54, 56, 65, 74, 81, 88, 91, 110, 111, 117, 121, 132, 135, 155, 167, 171, 173, 175, 182, 184, 201, 204, 206, 210, 222, 242, 252, 259, 281, 286, 315, 381, 384, 429, 434, 487, 489, 503, 522], "ζ = 1/2": [-76, -41, 58, 63, 68, 72, 80, 81, 83, 104, 111, 116, 117, 120, 120, 139, 152, 166, 169, 175, 175, 180, 182, 190, 204, 204, 211, 220, 241, 254, 255, 282, 286, 314, 382, 383, 430, 435, 487, 490, 511, 513]}, "(0, ζ, 0)": {"ζ = 0": [-23, 0, 0, 0, 51, 73, 77, 78, 81, 87, 109, 113, 122, 125, 132, 132, 162, 167, 168, 172, 176, 179, 183, 196, 200, 208, 223, 234, 243, 248, 259, 271, 290, 300, 381, 382, 433, 456, 485, 485, 499, 503], "ζ = 1/4*": [-22, 30, 39, 59, 59, 72, 74, 74, 85, 92, 101, 115, 118, 125, 134, 137, 161, 166, 167, 178, 180, 184, 195, 195, 198, 212, 225, 233, 246, 251, 256, 267, 284, 292, 377, 377, 441, 458, 484, 484, 496, 501], "ζ = 1/2": [27, 27, 56, 56, 67, 67, 71, 71, 98, 98, 111, 111, 116, 116, 136, 136, 165, 165, 172, 172, 189, 189, 199, 199, 215, 215, 229, 229, 251, 251, 258, 258, 279, 279, 373, 373, 455, 455, 482, 482, 496, 496]}, "(0, 0, ζ)": {"ζ = 0": [-76, 0, 0, 0, 51, 65, 73, 78, 81, 87, 109, 113, 122, 125, 127, 148, 162, 168, 172, 172, 176, 179, 192, 200, 208, 208, 212, 223, 234, 248, 269, 271, 290, 305, 381, 382, 430, 433, 485, 492, 499, 525], "ζ = 1/4*": [-76, 24, 30, 54, 56, 60, 72, 77, 77, 93, 107, 110, 121, 125, 129, 142, 162, 167, 169, 172, 178, 179, 191, 202, 207, 208, 208, 222, 235, 247, 269, 271, 291, 303, 381, 383, 430, 432, 486, 491, 500, 525], "ζ = 1/2": [-75, 44, 46, 54, 56, 63, 72, 78, 91, 103, 104, 108, 119, 126, 128, 130, 162, 165, 166, 172, 179, 182, 187, 203, 204, 208, 209, 221, 235, 247, 269, 272, 292, 300, 382, 383, 430, 432, 487, 490, 501, 524]}}, "density_of_states": {"bin_width_cm-1": 40, "percent_of_modes": [2, 13, 15, 7, 18, 12, 8, 4, 0, 5, 2, 3, 9, 0], "percent_imaginary": 1.8}, "mean_frequency_cm-1": null, "zero_point_energy_meV_per_atom": null, "vibrational_entropy_J_per_K_mol_atoms": null, "isochoric_heat_capacity_J_per_K_mol_atoms": null}, "ground_state": {"method": "r²SCAN+rVV10", "program": "our DFT code", "energy_above_hull_meV_per_atom": 51, "magnetic_order": "none"}, "notes_on_the_results": {"notes": ["There are imaginary modes at 4 of the 8 wavevectors that were calculated. The lowest calculated mode is 76i cm⁻¹ at Γ. It has 81% of its kinetic energy on S and 19% on Y, and moves the atoms mostly along b. S moves furthest. So the crystal would distort at 0 K, unless zero-point motion prevents it. Heat can make such a structure stable, which harmonic phonons can't show.", "The sums over the modes don't count as values, since they need every mode to be real. With every imaginary mode, which is 1.8% of all, taken as a real one of the same size, the sums over the zone give a mean frequency of 212 cm⁻¹, a zero-point energy of 39.4 meV per atom, and at 298 K an entropy of 31.6 and a heat capacity of 22.3 J/(K·mol of atoms). The lowest gap in the spectrum runs from 315 to 372 cm⁻¹."]}, "run_times": {"this_property": ["Our DFT code, r²SCAN+rVV10 single point, 110 runs: from 7 s (14 atoms, 96 k-points) to 2.0 min (28 atoms, 48 k-points) on 16 vCPUs, summing to 61 min.", "Our DFT code, r²SCAN DFPT permittivity and Born charges with their ground state (14 atoms, 48 k-points, further k-points of its own for the field's response): 51 s on 16 vCPUs (Intel Xeon).", "phonopy, phonon spectrum and thermal properties from given force constants (14 atoms): 4 s on 4 vCPUs (AMD EPYC).", "phonopy, phonon density of states from given force constants (14 atoms): 3 s on 4 vCPUs (AMD EPYC).", "phonopy, phonon dispersion from given force constants (14 atoms): 2 s on 4 vCPUs (AMD EPYC).", "Together these used 16 vCPU-hours."]}}